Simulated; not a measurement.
{"material": "amorphous La₀.₈Al₀.₂O₁.₂₉N₀.₁₄ on 4H-SiC", "family": "amorphous insulators on GaN and silicon carbide", "design": {"channel": "4H-SiC", "host": "La", "guest": "Al", "share": 0.2, "nitrogen": 0.1}, "what": "one periodic stack of amorphous La₀.₈Al₀.₂O₁.₂₉N₀.₁₄ and 4H-SiC(0001), with two interfaces", "formula": "Al7La29C120H24N6O57Si120", "method": "Quenched from the melt with the learned potential PET-MAD, and partly relaxed in r²SCAN with the channel's inner planes held. The barriers use this stack's line-up, HSE06 edges for the channel, and dielectric-dependent PBE0 edges for the vibrating glass. The channel is two mirrored halves, whose backs are capped with hydrogen and face each other across a gap.", "check_against_measurements": {"summary": "Barriers for holes were compared with 18 photoemission values from three groups, mostly of simple oxides on GaN. A change of insulator within one group's values was 0.63 eV off, against 1.03 eV for predicting no change, but among the metal oxides alone it was hardly better than predicting no change. Barriers for electrons failed the same check (1.6 eV off, no better than no change), and oxynitrides, the interface's own dipole and the other properties are unchecked.", "properties": {"barrier for holes": {"bar": "missed, with an error in a change of 0.63 eV, where 0.5 was allowed and predicting no change gives 1.03", "least_change_taken_as_resolved": "0.65 eV"}}, "failed": {"barrier for electrons": "an error in a change of 1.63 eV, against a bar of 0.50 and 1.60 for predicting no change"}}, "known_limit": "Against 12 measured cases on GaN and SiC, ten of this method's conduction edges were within about 0.8 eV, as often high as low. MgO's was about 3 eV too low, and that of an oxide of Al and Ti 1.5 eV too high. So a change in the barrier for electrons between insulators was no better than predicting none.", "caveats": ["By our own rule, a cell is partly crystallised if its cations' strongest Bragg peak is over half a perfect crystal's. Glassy ones have 0.15 to 0.4 of it, and some lie between.", "The hybrid's gaps of these glasses can miss those of real films by about 2 eV either way. Silica's is 9.9 eV against a measured 8.9 (Afanas'ev and Stesmans, 2000), and MgO's barriers on GaN are 2.3 eV for holes and 0.1 for electrons, against a measured 1.2 and 2.8 (Supardan and colleagues, 2019)."], "quench_ps": 13.8, "partly_crystallised": false, "strongest_bragg_peak_of_the_cations": 0.271, "barriers_ev": {"electrons": 0.867, "holes": 0.166}, "r2scan_gap_at_one_k_point_ev": 1.364, "largest_force_left_ev_angstrom": 0.155, "structure_from_learned_potential": {"lattice_angstrom": [[9.228, 5.328, 0.0], [-9.228, 5.328, 0.0], [0.0, 0.0, 46.507]], "sites_fractional": [["Si", 0.9983, 0.499, 0.592], ["Si", 0.1616, 0.8338, 0.5919], ["Si", 0.9988, 0.0025, 0.5901], ["Si", 0.1634, 0.3316, 0.5892], ["Si", 0.331, 0.6617, 0.591], ["Si", 0.3304, 0.1682, 0.5892], ["Si", 0.5012, 0.5006, 0.5889], ["Si", 0.665, 0.8346, 0.5814], ["Si", 0.4951, 0.0029, 0.5905], ["Si", 0.6641, 0.3328, 0.5871], ["Si", 0.834, 0.6689, 0.5905], ["Si", 0.8262, 0.1671, 0.5902], ["C", 0.1649, 0.666, 0.5775], ["C", 0.3288, 0.0001, 0.5756], ["C", 0.1639, 0.1664, 0.5754], ["C", 0.3327, 0.4984, 0.5757], ["C", 0.4968, 0.8334, 0.5766], ["C", 0.4983, 0.3335, 0.5752], ["C", 0.6675, 0.6682, 0.5755], ["C", 0.8319, 0.0026, 0.5756], ["C", 0.663, 0.166, 0.5752], ["C", 0.833, 0.5018, 0.5766], ["C", 0.9966, 0.8343, 0.5762], ["C", 0.9959, 0.3325, 0.5766], ["Si", 0.1659, 0.6662, 0.5364], ["Si", 0.332, 0.9998, 0.5356], ["Si", 0.1664, 0.1662, 0.5352], ["Si", 0.3325, 0.4993, 0.5354], ["Si", 0.4983, 0.8332, 0.5348], ["Si", 0.4993, 0.3325, 0.5348], ["Si", 0.6672, 0.6666, 0.5343], ["Si", 0.834, 0.0013, 0.5345], ["Si", 0.6659, 0.167, 0.535], ["Si", 0.834, 0.5004, 0.5355], ["Si", 0.0002, 0.8337, 0.5357], ["Si", 0.9994, 0.3339, 0.5358], ["C", 0.1667, 0.5, 0.5217], ["C", 0.3333, 0.8333, 0.5217], ["C", 0.1667, 1.0, 0.5217], ["C", 0.3333, 0.3333, 0.5217], ["C", 0.5, 0.6667, 0.5217], ["C", 0.5, 0.1667, 0.5217], ["C", 0.6667, 0.5, 0.5217], ["C", 0.8333, 0.8333, 0.5217], ["C", 0.6667, 1.0, 0.5217], ["C", 0.8333, 0.3333, 0.5217], ["C", 0.0, 0.6667, 0.5217], ["C", 0.0, 0.1667, 0.5217], ["Si", 0.1667, 0.5, 0.481], ["Si", 0.3333, 0.8333, 0.481], ["Si", 0.1667, 1.0, 0.481], ["Si", 0.3333, 0.3333, 0.481], ["Si", 0.5, 0.6667, 0.481], ["Si", 0.5, 0.1667, 0.481], ["Si", 0.6667, 0.5, 0.481], ["Si", 0.8333, 0.8333, 0.481], ["Si", 0.6667, 1.0, 0.481], ["Si", 0.8333, 0.3333, 0.481], ["Si", 0.0, 0.6667, 0.481], ["Si", 0.0, 0.1667, 0.481], ["C", 0.1667, 0.6667, 0.4674], ["C", 0.3333, 0.0, 0.4674], ["C", 0.1667, 0.1667, 0.4674], ["C", 0.3333, 0.5, 0.4674], ["C", 0.5, 0.8333, 0.4674], ["C", 0.5, 0.3333, 0.4674], ["C", 0.6667, 0.6667, 0.4674], ["C", 0.8333, 0.0, 0.4674], ["C", 0.6667, 0.1667, 0.4674], ["C", 0.8333, 0.5, 0.4674], ["C", 0.0, 0.8333, 0.4674], ["C", 0.0, 0.3333, 0.4674], ["Si", 0.1667, 0.6667, 0.4268], ["Si", 0.3333, 0.0, 0.4268], ["Si", 0.1667, 0.1667, 0.4268], ["Si", 0.3333, 0.5, 0.4268], ["Si", 0.5, 0.8333, 0.4268], ["Si", 0.5, 0.3333, 0.4268], ["Si", 0.6667, 0.6667, 0.4268], ["Si", 0.8333, 0.0, 0.4268], ["Si", 0.6667, 0.1667, 0.4268], ["Si", 0.8333, 0.5, 0.4268], ["Si", 0.0, 0.8333, 0.4268], ["Si", 0.0, 0.3333, 0.4268], ["C", 1.0, 0.5, 0.4134], ["C", 0.1667, 0.8333, 0.4134], ["C", 0.0, 0.0, 0.4134], ["C", 0.1667, 0.3333, 0.4134], ["C", 0.3333, 0.6667, 0.4134], ["C", 0.3333, 0.1667, 0.4134], ["C", 0.5, 0.5, 0.4134], ["C", 0.6667, 0.8333, 0.4134], ["C", 0.5, 1.0, 0.4134], ["C", 0.6667, 0.3333, 0.4134], ["C", 0.8333, 0.6667, 0.4134], ["C", 0.8333, 0.1667, 0.4134], ["Si", 1.0, 0.5, 0.3727], ["Si", 0.1667, 0.8333, 0.3727], ["Si", 0.0, 0.0, 0.3727], ["Si", 0.1667, 0.3333, 0.3727], ["Si", 0.3333, 0.6667, 0.3727], ["Si", 0.3333, 0.1667, 0.3727], ["Si", 0.5, 0.5, 0.3727], ["Si", 0.6667, 0.8333, 0.3727], ["Si", 0.5, 1.0, 0.3727], ["Si", 0.6667, 0.3333, 0.3727], ["Si", 0.8333, 0.6667, 0.3727], ["Si", 0.8333, 0.1667, 0.3727], ["C", 0.1667, 0.6667, 0.3591], ["C", 0.3333, 0.0, 0.3591], ["C", 0.1667, 0.1667, 0.3591], ["C", 0.3333, 0.5, 0.3591], ["C", 0.5, 0.8333, 0.3591], ["C", 0.5, 0.3333, 0.3591], ["C", 0.6667, 0.6667, 0.3591], ["C", 0.8333, 0.0, 0.3591], ["C", 0.6667, 0.1667, 0.3591], ["C", 0.8333, 0.5, 0.3591], ["C", 0.0, 0.8333, 0.3591], ["C", 0.0, 0.3333, 0.3591], ["H", 0.1667, 0.6667, 0.3361], ["H", 0.3333, 0.0, 0.3361], ["H", 0.1667, 0.1667, 0.3361], ["H", 0.3333, 0.5, 0.3361], ["H", 0.5, 0.8333, 0.3361], ["H", 0.5, 0.3333, 0.3361], ["H", 0.6667, 0.6667, 0.3361], ["H", 0.8333, 0.0, 0.3361], ["H", 0.6667, 0.1667, 0.3361], ["H", 0.8333, 0.5, 0.3361], ["H", 0.0, 0.8333, 0.3361], ["H", 0.0, 0.3333, 0.3361], ["Si", 0.007, 0.5078, 0.999], ["Si", 0.1681, 0.842, 0.0002], ["Si", 0.9956, 0.9982, 0.9999], ["Si", 0.1641, 0.3298, 0.9985], ["Si", 0.3348, 0.672, 0.0037], ["Si", 0.3343, 0.1708, 0.0004], ["Si", 0.5024, 0.5032, 0.9979], ["Si", 0.6671, 0.836, 0.9999], ["Si", 0.5028, 0.0056, 0.0013], ["Si", 0.6713, 0.3355, 0.9994], ["Si", 0.8364, 0.6703, 0.9975], ["Si", 0.8336, 0.1669, 0.9992], ["C", 0.1683, 0.6739, 0.014], ["C", 0.3361, 0.0046, 0.014], ["C", 0.1653, 0.1664, 0.0135], ["C", 0.3334, 0.4999, 0.0126], ["C", 0.5027, 0.8381, 0.0143], ["C", 0.5032, 0.3379, 0.0128], ["C", 0.6677, 0.6687, 0.0122], ["C", 0.8319, 0.0002, 0.0142], ["C", 0.6683, 0.1694, 0.0141], ["C", 0.8371, 0.5038, 0.0124], ["C", 0.9998, 0.8341, 0.0136], ["C", 0.0017, 0.3368, 0.0126], ["Si", 0.1666, 0.6677, 0.0545], ["Si", 0.3337, 0.0009, 0.0544], ["Si", 0.1661, 0.1667, 0.0539], ["Si", 0.3333, 0.4997, 0.0538], ["Si", 0.5006, 0.8342, 0.0547], ["Si", 0.5008, 0.3345, 0.0536], ["Si", 0.6672, 0.6669, 0.0534], ["Si", 0.833, 0.9999, 0.0541], ["Si", 0.6671, 0.1674, 0.0542], ["Si", 0.8341, 0.5008, 0.0534], ["Si", 0.9995, 0.833, 0.0539], ["Si", 0.0002, 0.3337, 0.0535], ["C", 0.1667, 0.5, 0.0676], ["C", 0.3333, 0.8333, 0.0676], ["C", 0.1667, 1.0, 0.0676], ["C", 0.3333, 0.3333, 0.0676], ["C", 0.5, 0.6667, 0.0676], ["C", 0.5, 0.1667, 0.0676], ["C", 0.6667, 0.5, 0.0676], ["C", 0.8333, 0.8333, 0.0676], ["C", 0.6667, 1.0, 0.0676], ["C", 0.8333, 0.3333, 0.0676], ["C", 0.0, 0.6667, 0.0676], ["C", 0.0, 0.1667, 0.0676], ["Si", 0.1667, 0.5, 0.1083], ["Si", 0.3333, 0.8333, 0.1083], ["Si", 0.1667, 1.0, 0.1083], ["Si", 0.3333, 0.3333, 0.1083], ["Si", 0.5, 0.6667, 0.1083], ["Si", 0.5, 0.1667, 0.1083], ["Si", 0.6667, 0.5, 0.1083], ["Si", 0.8333, 0.8333, 0.1083], ["Si", 0.6667, 1.0, 0.1083], ["Si", 0.8333, 0.3333, 0.1083], ["Si", 0.0, 0.6667, 0.1083], ["Si", 0.0, 0.1667, 0.1083], ["C", 0.1667, 0.6667, 0.1218], ["C", 0.3333, 0.0, 0.1218], ["C", 0.1667, 0.1667, 0.1218], ["C", 0.3333, 0.5, 0.1218], ["C", 0.5, 0.8333, 0.1218], ["C", 0.5, 0.3333, 0.1218], ["C", 0.6667, 0.6667, 0.1218], ["C", 0.8333, 0.0, 0.1218], ["C", 0.6667, 0.1667, 0.1218], ["C", 0.8333, 0.5, 0.1218], ["C", 0.0, 0.8333, 0.1218], ["C", 0.0, 0.3333, 0.1218], ["Si", 0.1667, 0.6667, 0.1624], ["Si", 0.3333, 0.0, 0.1624], ["Si", 0.1667, 0.1667, 0.1624], ["Si", 0.3333, 0.5, 0.1624], ["Si", 0.5, 0.8333, 0.1624], ["Si", 0.5, 0.3333, 0.1624], ["Si", 0.6667, 0.6667, 0.1624], ["Si", 0.8333, 0.0, 0.1624], ["Si", 0.6667, 0.1667, 0.1624], ["Si", 0.8333, 0.5, 0.1624], ["Si", 0.0, 0.8333, 0.1624], ["Si", 0.0, 0.3333, 0.1624], ["C", 1.0, 0.5, 0.1758], ["C", 0.1667, 0.8333, 0.1758], ["C", 0.0, 0.0, 0.1758], ["C", 0.1667, 0.3333, 0.1758], ["C", 0.3333, 0.6667, 0.1758], ["C", 0.3333, 0.1667, 0.1758], ["C", 0.5, 0.5, 0.1758], ["C", 0.6667, 0.8333, 0.1758], ["C", 0.5, 1.0, 0.1758], ["C", 0.6667, 0.3333, 0.1758], ["C", 0.8333, 0.6667, 0.1758], ["C", 0.8333, 0.1667, 0.1758], ["Si", 1.0, 0.5, 0.2166], ["Si", 0.1667, 0.8333, 0.2166], ["Si", 0.0, 0.0, 0.2166], ["Si", 0.1667, 0.3333, 0.2166], ["Si", 0.3333, 0.6667, 0.2166], ["Si", 0.3333, 0.1667, 0.2166], ["Si", 0.5, 0.5, 0.2166], ["Si", 0.6667, 0.8333, 0.2166], ["Si", 0.5, 1.0, 0.2166], ["Si", 0.6667, 0.3333, 0.2166], ["Si", 0.8333, 0.6667, 0.2166], ["Si", 0.8333, 0.1667, 0.2166], ["C", 0.1667, 0.6667, 0.2301], ["C", 0.3333, 0.0, 0.2301], ["C", 0.1667, 0.1667, 0.2301], ["C", 0.3333, 0.5, 0.2301], ["C", 0.5, 0.8333, 0.2301], ["C", 0.5, 0.3333, 0.2301], ["C", 0.6667, 0.6667, 0.2301], ["C", 0.8333, 0.0, 0.2301], ["C", 0.6667, 0.1667, 0.2301], ["C", 0.8333, 0.5, 0.2301], ["C", 0.0, 0.8333, 0.2301], ["C", 0.0, 0.3333, 0.2301], ["H", 0.1667, 0.6667, 0.2531], ["H", 0.3333, 0.0, 0.2531], ["H", 0.1667, 0.1667, 0.2531], ["H", 0.3333, 0.5, 0.2531], ["H", 0.5, 0.8333, 0.2531], ["H", 0.5, 0.3333, 0.2531], ["H", 0.6667, 0.6667, 0.2531], ["H", 0.8333, 0.0, 0.2531], ["H", 0.6667, 0.1667, 0.2531], ["H", 0.8333, 0.5, 0.2531], ["H", 0.0, 0.8333, 0.2531], ["H", 0.0, 0.3333, 0.2531], ["O", 0.7344, 0.687, 0.8696], ["O", 0.4979, 0.5058, 0.9625], ["La", 0.7295, 0.7379, 0.9244], ["O", 0.7912, 0.2625, 0.6818], ["O", 0.7481, 0.4617, 0.7219], ["O", 0.8399, 0.6772, 0.9628], ["O", 0.6498, 0.84, 0.9644], ["N", 0.5448, 0.0563, 0.8559], ["La", 0.7491, 0.2554, 0.734], ["La", 0.2167, 0.6871, 0.6623], ["O", 0.9887, 0.4935, 0.6271], ["O", 0.1685, 0.4556, 0.6802], ["La", 0.9311, 0.927, 0.8547], ["O", 0.161, 0.3243, 0.6239], ["La", 0.1064, 0.0352, 0.7772], ["La", 0.0515, 0.7191, 0.9207], ["Al", 0.3436, 0.9584, 0.9439], ["O", 0.033, 0.5309, 0.9642], ["O", 0.9035, 0.5744, 0.8224], ["N", 0.3421, 0.0702, 0.9142], ["O", 0.5001, 0.761, 0.8413], ["O", 0.5083, 0.3538, 0.8804], ["O", 0.3373, 0.9944, 0.6757], ["O", 0.2798, 0.2596, 0.76], ["N", 0.8199, 0.1549, 0.9635], ["La", 0.3492, 0.135, 0.7128], ["O", 0.7355, 0.6657, 0.6905], ["O", 0.5317, 0.3549, 0.6813], ["La", 0.3374, 0.8129, 0.7504], ["O", 0.1893, 0.9352, 0.7419], ["O", 0.8299, 0.6662, 0.6254], ["O", 0.4742, 0.6282, 0.904], ["O", 0.9978, 0.666, 0.6832], ["O", 0.4907, 0.5192, 0.7256], ["Al", 0.3232, 0.0117, 0.6385], ["O", 0.8264, 0.2979, 0.8817], ["O", 0.9818, 0.9873, 0.9656], ["O", 0.9714, 0.2819, 0.7488], ["La", 0.9757, 0.2115, 0.6603], ["La", 0.4303, 0.8347, 0.8856], ["La", 0.3543, 0.403, 0.6563], ["La", 0.345, 0.1073, 0.8649], ["O", 0.136, 0.1596, 0.8761], ["La", 0.0569, 0.3255, 0.8658], ["O", 0.1801, 0.8648, 0.9652], ["O", 0.114, 0.4552, 0.9082], ["Al", 0.7712, 0.8083, 0.7759], ["O", 0.1416, 0.9661, 0.8236], ["N", 0.6707, 0.99, 0.9088], ["O", 0.1831, 0.7931, 0.8723], ["La", 0.65, 0.8025, 0.7135], ["O", 0.5233, 0.0571, 0.7288], ["O", 0.8904, 0.8847, 0.7463], ["O", 0.7969, 0.9739, 0.6798], ["O", 0.2728, 0.5504, 0.7622], ["La", 0.5919, 0.0207, 0.669], ["O", 0.5915, 0.4657, 0.818], ["La", 0.1263, 0.107, 0.9295], ["O", 0.3775, 0.8816, 0.7957], ["La", 0.9512, 0.8459, 0.6594], ["La", 0.3016, 0.5613, 0.9415], ["O", 0.3398, 0.6519, 0.6254], ["O", 0.7479, 0.6312, 0.7737], ["O", 0.8554, 0.9211, 0.8048], ["O", 0.9681, 0.8783, 0.9075], ["La", 0.4588, 0.5094, 0.7751], ["Al", 0.7147, 0.1065, 0.8764], ["O", 0.3318, 0.1727, 0.6246], ["La", 0.6092, 0.9612, 0.8152], ["N", 0.4842, 0.0057, 0.6261], ["Al", 0.6176, 0.494, 0.7065], ["La", 0.4977, 0.559, 0.8573], ["La", 0.0285, 0.4461, 0.787], ["La", 0.1638, 0.7533, 0.8247], ["O", 0.1579, 0.4898, 0.8298], ["O", 0.083, 0.664, 0.7675], ["O", 0.5042, 0.0013, 0.965], ["La", 0.9466, 0.6991, 0.7329], ["O", 0.8369, 0.086, 0.852], ["O", 0.6765, 0.3318, 0.9644], ["O", 0.985, 0.0109, 0.6246], ["O", 0.5984, 0.7851, 0.7678], ["O", 0.8078, 0.1551, 0.6246], ["Al", 0.7522, 0.5052, 0.7981], ["La", 0.7948, 0.46, 0.6586], ["O", 0.8088, 0.5257, 0.9116], ["O", 0.5233, 0.5045, 0.6228], ["La", 0.5156, 0.3271, 0.9315], ["O", 0.7691, 0.3662, 0.7808], ["N", 0.1571, 0.8462, 0.6282], ["La", 0.7517, 0.4609, 0.8644], ["O", 0.1683, 0.3269, 0.9635], ["O", 0.3081, 0.7843, 0.9297], ["Al", 0.6676, 0.0013, 0.9473], ["O", 0.4454, 0.7866, 0.6945], ["La", 0.8797, 0.3444, 0.9329], ["O", 0.3355, 0.1682, 0.9656], ["O", 0.1909, 0.203, 0.69], ["La", 0.1884, 0.3732, 0.7247]]}, "structure_after_r2scan": {"lattice_angstrom": [[9.228, 5.328, 0.0], [-9.228, 5.328, 0.0], [0.0, 0.0, 46.507]], "sites_fractional": [["Si", 0.0021, 0.4976, 0.5921], ["Si", 0.1632, 0.8318, 0.5921], ["Si", 0.9993, 0.0001, 0.5902], ["Si", 0.1665, 0.3306, 0.5894], ["Si", 0.3337, 0.6617, 0.5906], ["Si", 0.3302, 0.1641, 0.5893], ["Si", 0.5018, 0.501, 0.5889], ["Si", 0.6658, 0.8338, 0.5819], ["Si", 0.4968, 0.0008, 0.5911], ["Si", 0.6644, 0.3312, 0.5815], ["Si", 0.8344, 0.6676, 0.591], ["Si", 0.8304, 0.1674, 0.5905], ["C", 0.1662, 0.665, 0.5774], ["C", 0.331, 0.9984, 0.5758], ["C", 0.1653, 0.1645, 0.5756], ["C", 0.3338, 0.4976, 0.5755], ["C", 0.4984, 0.8334, 0.5762], ["C", 0.4977, 0.3318, 0.5751], ["C", 0.6686, 0.6675, 0.5756], ["C", 0.8329, 0.0018, 0.5758], ["C", 0.665, 0.1646, 0.5754], ["C", 0.8339, 0.4999, 0.5769], ["C", 0.9977, 0.8323, 0.5765], ["C", 0.9989, 0.3319, 0.5766], ["Si", 0.1665, 0.6659, 0.5365], ["Si", 0.332, 0.9991, 0.5358], ["Si", 0.1663, 0.1654, 0.5354], ["Si", 0.3326, 0.4993, 0.5354], ["Si", 0.4985, 0.8331, 0.5349], ["Si", 0.4983, 0.3321, 0.5343], ["Si", 0.6673, 0.667, 0.5346], ["Si", 0.8342, 0.0009, 0.5347], ["Si", 0.6662, 0.1659, 0.5345], ["Si", 0.8348, 0.5007, 0.535], ["Si", 0.0002, 0.8335, 0.536], ["Si", 0.0003, 0.3337, 0.536], ["C", 0.1667, 0.5, 0.5217], ["C", 0.3333, 0.8333, 0.5217], ["C", 0.1667, 1.0, 0.5217], ["C", 0.3333, 0.3333, 0.5217], ["C", 0.5, 0.6667, 0.5217], ["C", 0.5, 0.1667, 0.5217], ["C", 0.6667, 0.5, 0.5217], ["C", 0.8333, 0.8333, 0.5217], ["C", 0.6667, 1.0, 0.5217], ["C", 0.8333, 0.3333, 0.5217], ["C", 0.0, 0.6667, 0.5217], ["C", 0.0, 0.1667, 0.5217], ["Si", 0.1667, 0.5, 0.481], ["Si", 0.3333, 0.8333, 0.481], ["Si", 0.1667, 1.0, 0.481], ["Si", 0.3333, 0.3333, 0.481], ["Si", 0.5, 0.6667, 0.481], ["Si", 0.5, 0.1667, 0.481], ["Si", 0.6667, 0.5, 0.481], ["Si", 0.8333, 0.8333, 0.481], ["Si", 0.6667, 1.0, 0.481], ["Si", 0.8333, 0.3333, 0.481], ["Si", 0.0, 0.6667, 0.481], ["Si", 0.0, 0.1667, 0.481], ["C", 0.1667, 0.6667, 0.4674], ["C", 0.3333, 0.0, 0.4674], ["C", 0.1667, 0.1667, 0.4674], ["C", 0.3333, 0.5, 0.4674], ["C", 0.5, 0.8333, 0.4674], ["C", 0.5, 0.3333, 0.4674], ["C", 0.6667, 0.6667, 0.4674], ["C", 0.8333, 0.0, 0.4674], ["C", 0.6667, 0.1667, 0.4674], ["C", 0.8333, 0.5, 0.4674], ["C", 0.0, 0.8333, 0.4674], ["C", 0.0, 0.3333, 0.4674], ["Si", 0.1667, 0.6667, 0.4268], ["Si", 0.3333, 0.0, 0.4268], ["Si", 0.1667, 0.1667, 0.4268], ["Si", 0.3333, 0.5, 0.4268], ["Si", 0.5, 0.8333, 0.4268], ["Si", 0.5, 0.3333, 0.4268], ["Si", 0.6667, 0.6667, 0.4268], ["Si", 0.8333, 0.0, 0.4268], ["Si", 0.6667, 0.1667, 0.4268], ["Si", 0.8333, 0.5, 0.4268], ["Si", 0.0, 0.8333, 0.4268], ["Si", 0.0, 0.3333, 0.4268], ["C", 1.0, 0.5, 0.4134], ["C", 0.1667, 0.8333, 0.4134], ["C", 0.0, 0.0, 0.4134], ["C", 0.1667, 0.3333, 0.4134], ["C", 0.3333, 0.6667, 0.4134], ["C", 0.3333, 0.1667, 0.4134], ["C", 0.5, 0.5, 0.4134], ["C", 0.6667, 0.8333, 0.4134], ["C", 0.5, 1.0, 0.4134], ["C", 0.6667, 0.3333, 0.4134], ["C", 0.8333, 0.6667, 0.4134], ["C", 0.8333, 0.1667, 0.4134], ["Si", 1.0, 0.5, 0.3727], ["Si", 0.1667, 0.8333, 0.3727], ["Si", 0.0, 0.0, 0.3727], ["Si", 0.1667, 0.3333, 0.3727], ["Si", 0.3333, 0.6667, 0.3727], ["Si", 0.3333, 0.1667, 0.3727], ["Si", 0.5, 0.5, 0.3727], ["Si", 0.6667, 0.8333, 0.3727], ["Si", 0.5, 1.0, 0.3727], ["Si", 0.6667, 0.3333, 0.3727], ["Si", 0.8333, 0.6667, 0.3727], ["Si", 0.8333, 0.1667, 0.3727], ["C", 0.1667, 0.6667, 0.3591], ["C", 0.3333, 0.0, 0.3591], ["C", 0.1667, 0.1667, 0.3591], ["C", 0.3333, 0.5, 0.3591], ["C", 0.5, 0.8333, 0.3591], ["C", 0.5, 0.3333, 0.3591], ["C", 0.6667, 0.6667, 0.3591], ["C", 0.8333, 0.0, 0.3591], ["C", 0.6667, 0.1667, 0.3591], ["C", 0.8333, 0.5, 0.3591], ["C", 0.0, 0.8333, 0.3591], ["C", 0.0, 0.3333, 0.3591], ["H", 0.1667, 0.6667, 0.3361], ["H", 0.3333, 0.0, 0.3361], ["H", 0.1667, 0.1667, 0.3361], ["H", 0.3333, 0.5, 0.3361], ["H", 0.5, 0.8333, 0.3361], ["H", 0.5, 0.3333, 0.3361], ["H", 0.6667, 0.6667, 0.3361], ["H", 0.8333, 0.0, 0.3361], ["H", 0.6667, 0.1667, 0.3361], ["H", 0.8333, 0.5, 0.3361], ["H", 0.0, 0.8333, 0.3361], ["H", 0.0, 0.3333, 0.3361], ["Si", 0.0049, 0.5023, 0.9985], ["Si", 0.1683, 0.8415, 0.0004], ["Si", 0.9964, 0.9968, 0.9998], ["Si", 0.1603, 0.3246, 0.9995], ["Si", 0.3341, 0.6692, 0.0088], ["Si", 0.333, 0.1702, 0.0001], ["Si", 0.504, 0.5013, 0.9977], ["Si", 0.6676, 0.8322, 0.0003], ["Si", 0.501, 0.0041, 0.0013], ["Si", 0.6715, 0.3329, 0.9992], ["Si", 0.8361, 0.6682, 0.997], ["Si", 0.8305, 0.1619, 0.9991], ["C", 0.1675, 0.671, 0.0135], ["C", 0.3354, 0.0037, 0.0139], ["C", 0.1649, 0.1644, 0.014], ["C", 0.333, 0.4991, 0.012], ["C", 0.5019, 0.836, 0.0143], ["C", 0.5032, 0.3363, 0.0126], ["C", 0.6678, 0.6661, 0.0123], ["C", 0.8317, 0.9975, 0.0142], ["C", 0.6667, 0.1665, 0.0142], ["C", 0.8373, 0.5022, 0.0121], ["C", 0.9996, 0.832, 0.0134], ["C", 0.9991, 0.3332, 0.0128], ["Si", 0.1656, 0.6673, 0.0549], ["Si", 0.3338, 0.0015, 0.0542], ["Si", 0.1655, 0.1656, 0.054], ["Si", 0.3333, 0.499, 0.0545], ["Si", 0.5012, 0.8347, 0.0553], ["Si", 0.5014, 0.3342, 0.0534], ["Si", 0.6679, 0.6663, 0.0533], ["Si", 0.8334, 0.9994, 0.054], ["Si", 0.6667, 0.1672, 0.0541], ["Si", 0.8339, 0.5002, 0.0531], ["Si", 0.9994, 0.833, 0.0537], ["Si", 0.9986, 0.3323, 0.0534], ["C", 0.1667, 0.5, 0.0676], ["C", 0.3333, 0.8333, 0.0676], ["C", 0.1667, 1.0, 0.0676], ["C", 0.3333, 0.3333, 0.0676], ["C", 0.5, 0.6667, 0.0676], ["C", 0.5, 0.1667, 0.0676], ["C", 0.6667, 0.5, 0.0676], ["C", 0.8333, 0.8333, 0.0676], ["C", 0.6667, 1.0, 0.0676], ["C", 0.8333, 0.3333, 0.0676], ["C", 0.0, 0.6667, 0.0676], ["C", 0.0, 0.1667, 0.0676], ["Si", 0.1667, 0.5, 0.1083], ["Si", 0.3333, 0.8333, 0.1083], ["Si", 0.1667, 1.0, 0.1083], ["Si", 0.3333, 0.3333, 0.1083], ["Si", 0.5, 0.6667, 0.1083], ["Si", 0.5, 0.1667, 0.1083], ["Si", 0.6667, 0.5, 0.1083], ["Si", 0.8333, 0.8333, 0.1083], ["Si", 0.6667, 1.0, 0.1083], ["Si", 0.8333, 0.3333, 0.1083], ["Si", 0.0, 0.6667, 0.1083], ["Si", 0.0, 0.1667, 0.1083], ["C", 0.1667, 0.6667, 0.1218], ["C", 0.3333, 0.0, 0.1218], ["C", 0.1667, 0.1667, 0.1218], ["C", 0.3333, 0.5, 0.1218], ["C", 0.5, 0.8333, 0.1218], ["C", 0.5, 0.3333, 0.1218], ["C", 0.6667, 0.6667, 0.1218], ["C", 0.8333, 0.0, 0.1218], ["C", 0.6667, 0.1667, 0.1218], ["C", 0.8333, 0.5, 0.1218], ["C", 0.0, 0.8333, 0.1218], ["C", 0.0, 0.3333, 0.1218], ["Si", 0.1667, 0.6667, 0.1624], ["Si", 0.3333, 0.0, 0.1624], ["Si", 0.1667, 0.1667, 0.1624], ["Si", 0.3333, 0.5, 0.1624], ["Si", 0.5, 0.8333, 0.1624], ["Si", 0.5, 0.3333, 0.1624], ["Si", 0.6667, 0.6667, 0.1624], ["Si", 0.8333, 0.0, 0.1624], ["Si", 0.6667, 0.1667, 0.1624], ["Si", 0.8333, 0.5, 0.1624], ["Si", 0.0, 0.8333, 0.1624], ["Si", 0.0, 0.3333, 0.1624], ["C", 1.0, 0.5, 0.1758], ["C", 0.1667, 0.8333, 0.1758], ["C", 0.0, 0.0, 0.1758], ["C", 0.1667, 0.3333, 0.1758], ["C", 0.3333, 0.6667, 0.1758], ["C", 0.3333, 0.1667, 0.1758], ["C", 0.5, 0.5, 0.1758], ["C", 0.6667, 0.8333, 0.1758], ["C", 0.5, 1.0, 0.1758], ["C", 0.6667, 0.3333, 0.1758], ["C", 0.8333, 0.6667, 0.1758], ["C", 0.8333, 0.1667, 0.1758], ["Si", 1.0, 0.5, 0.2166], ["Si", 0.1667, 0.8333, 0.2166], ["Si", 0.0, 0.0, 0.2166], ["Si", 0.1667, 0.3333, 0.2166], ["Si", 0.3333, 0.6667, 0.2166], ["Si", 0.3333, 0.1667, 0.2166], ["Si", 0.5, 0.5, 0.2166], ["Si", 0.6667, 0.8333, 0.2166], ["Si", 0.5, 1.0, 0.2166], ["Si", 0.6667, 0.3333, 0.2166], ["Si", 0.8333, 0.6667, 0.2166], ["Si", 0.8333, 0.1667, 0.2166], ["C", 0.1667, 0.6667, 0.2301], ["C", 0.3333, 0.0, 0.2301], ["C", 0.1667, 0.1667, 0.2301], ["C", 0.3333, 0.5, 0.2301], ["C", 0.5, 0.8333, 0.2301], ["C", 0.5, 0.3333, 0.2301], ["C", 0.6667, 0.6667, 0.2301], ["C", 0.8333, 0.0, 0.2301], ["C", 0.6667, 0.1667, 0.2301], ["C", 0.8333, 0.5, 0.2301], ["C", 0.0, 0.8333, 0.2301], ["C", 0.0, 0.3333, 0.2301], ["H", 0.1667, 0.6667, 0.2531], ["H", 0.3333, 0.0, 0.2531], ["H", 0.1667, 0.1667, 0.2531], ["H", 0.3333, 0.5, 0.2531], ["H", 0.5, 0.8333, 0.2531], ["H", 0.5, 0.3333, 0.2531], ["H", 0.6667, 0.6667, 0.2531], ["H", 0.8333, 0.0, 0.2531], ["H", 0.6667, 0.1667, 0.2531], ["H", 0.8333, 0.5, 0.2531], ["H", 0.0, 0.8333, 0.2531], ["H", 0.0, 0.3333, 0.2531], ["O", 0.7307, 0.6642, 0.87], ["O", 0.4965, 0.5024, 0.9624], ["La", 0.7161, 0.7355, 0.9232], ["O", 0.8116, 0.2549, 0.6845], ["O", 0.761, 0.4493, 0.7221], ["O", 0.8368, 0.6735, 0.9622], ["O", 0.643, 0.8306, 0.9652], ["N", 0.5484, 0.0338, 0.8565], ["La", 0.7642, 0.2439, 0.737], ["La", 0.2335, 0.6854, 0.6628], ["O", 0.9935, 0.4924, 0.627], ["O", 0.1822, 0.4498, 0.6794], ["La", 0.9311, 0.8932, 0.8543], ["O", 0.1685, 0.3224, 0.624], ["La", 0.1015, 0.0416, 0.7754], ["La", 0.0388, 0.7148, 0.9229], ["Al", 0.3414, 0.9393, 0.9431], ["O", 0.0359, 0.5229, 0.9637], ["O", 0.9176, 0.5666, 0.824], ["N", 0.3418, 0.0569, 0.9149], ["O", 0.4871, 0.7321, 0.8412], ["O", 0.5122, 0.3361, 0.881], ["O", 0.3374, 0.9826, 0.6762], ["O", 0.2949, 0.2521, 0.7574], ["N", 0.8136, 0.1449, 0.9635], ["La", 0.3552, 0.125, 0.7143], ["O", 0.7477, 0.6493, 0.6901], ["O", 0.5434, 0.3402, 0.6814], ["La", 0.3538, 0.8048, 0.7492], ["O", 0.1922, 0.93, 0.7435], ["O", 0.8332, 0.6601, 0.6258], ["O", 0.4654, 0.6057, 0.903], ["O", 0.0165, 0.6606, 0.6852], ["O", 0.5002, 0.5043, 0.7249], ["Al", 0.3293, 0.0073, 0.6391], ["O", 0.8325, 0.2726, 0.8814], ["O", 0.9858, 0.9871, 0.9655], ["O", 0.9896, 0.2625, 0.7521], ["La", 0.9825, 0.1993, 0.66], ["La", 0.4211, 0.8139, 0.8842], ["La", 0.3622, 0.3855, 0.6566], ["La", 0.3472, 0.0905, 0.8654], ["O", 0.1362, 0.1246, 0.875], ["La", 0.0573, 0.282, 0.8632], ["O", 0.182, 0.8597, 0.9655], ["O", 0.1214, 0.3742, 0.9092], ["Al", 0.7736, 0.7917, 0.7754], ["O", 0.1451, 0.9641, 0.8199], ["N", 0.6646, 0.9635, 0.9098], ["O", 0.1865, 0.7928, 0.8698], ["La", 0.6582, 0.786, 0.7125], ["O", 0.5369, 0.0532, 0.7277], ["O", 0.8908, 0.8709, 0.7457], ["O", 0.7971, 0.9615, 0.679], ["O", 0.2845, 0.54, 0.7603], ["La", 0.5986, 0.0206, 0.6711], ["O", 0.6046, 0.4467, 0.818], ["La", 0.1264, 0.1072, 0.9291], ["O", 0.3939, 0.8742, 0.7942], ["La", 0.9637, 0.8392, 0.6592], ["La", 0.2965, 0.5388, 0.9399], ["O", 0.3488, 0.656, 0.6247], ["O", 0.7622, 0.6196, 0.7745], ["O", 0.8502, 0.9044, 0.8046], ["O", 0.958, 0.8688, 0.9079], ["La", 0.4641, 0.493, 0.7756], ["Al", 0.7153, 0.0808, 0.8774], ["O", 0.3362, 0.1681, 0.6247], ["La", 0.6158, 0.9369, 0.8163], ["N", 0.4924, 0.0071, 0.6268], ["Al", 0.6289, 0.4796, 0.7067], ["La", 0.4894, 0.5298, 0.8562], ["La", 0.0597, 0.4362, 0.788], ["La", 0.1729, 0.7678, 0.8202], ["O", 0.198, 0.4088, 0.8247], ["O", 0.1025, 0.6565, 0.7686], ["O", 0.5, 0.9922, 0.9651], ["La", 0.9606, 0.6911, 0.7348], ["O", 0.8328, 0.049, 0.8541], ["O", 0.6799, 0.3263, 0.9643], ["O", 0.9855, 0.0055, 0.6248], ["O", 0.6008, 0.7655, 0.7668], ["O", 0.8138, 0.1613, 0.6248], ["Al", 0.7691, 0.4942, 0.7988], ["La", 0.8203, 0.4575, 0.6633], ["O", 0.8245, 0.5057, 0.9113], ["O", 0.524, 0.5002, 0.6226], ["La", 0.5179, 0.3162, 0.9319], ["O", 0.7959, 0.3608, 0.7818], ["N", 0.1621, 0.8438, 0.6284], ["La", 0.7569, 0.4413, 0.8646], ["O", 0.1639, 0.3194, 0.9649], ["O", 0.3006, 0.763, 0.9301], ["Al", 0.662, 0.9902, 0.9478], ["O", 0.454, 0.7826, 0.6952], ["La", 0.8898, 0.3286, 0.932], ["O", 0.3317, 0.1722, 0.9654], ["O", 0.1935, 0.1862, 0.6889], ["La", 0.1988, 0.3648, 0.7236]]}, "definitions": "The barrier for holes is the channel's valence edge less the insulator's, and that for electrons is the insulator's conduction edge less the channel's. By our own rule, the glass's valence edge passes over one filled level for every 20 anions, which in oxides usually puts it 0.2 to 0.7 eV under the highest, and with nitrogen can put it further. Its conduction edge passes over up to as many empty levels that are spread over fewer than ten atoms.", "run_times": ["r²SCAN and HSE06 on the channel's crystal (8 atoms): 8 s on 16 vCPUs (Intel Xeon).", "melt, quench and vibrations of the glass with PET-MAD, 6 runs (97 atoms): 1,445 to 1,793 s each on 4 vCPUs (AMD EPYC).", "r²SCAN relaxation of the glass in the DFT code, 6 runs (97 atoms): 278 to 640 s each on 16 vCPUs (AMD EPYC, Intel Xeon).", "levels of the glass in the DFT code, once with HSE06 and twice with dielectric-dependent PBE0, 6 runs (97 atoms): 256 to 972 s each on 16 vCPUs (AMD EPYC, Intel Xeon).", "melt and quench of the insulator on the channel with PET-MAD, 10 runs (267 atoms): 594 to 1,360 s each on 16 vCPUs (AMD EPYC, Intel Xeon).", "r²SCAN relaxation of the stack in the DFT code, 10 runs (363 atoms): 257 to 464 s each on 16 vCPUs (AMD EPYC, Intel Xeon)."]}